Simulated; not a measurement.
{"formula": "Sn6As5", "space_group": "C2/m", "property": "electric field gradients and quadrupole couplings", "method": {"name": "r²SCAN+rVV10", "program": "dft", "known_error": "In our tests on 74 crystals, 83 quadrupole couplings of various elements lay typically 10% from the measured ones, and within 25% four times in five, though small ones can be far off."}, "notes": ["The gradients are for atoms at rest. Vzz is the tensor's principal value of largest size. A coupling is the size of eQVzz/h, for the isotope's tabulated quadrupole moment Q (Stone, IAEA, INDC(NDS)-0833, 2021). A site's number counts its element's sites in the structure's order.", "Spin–orbit coupling is left out, which can move the gradients at and beside Sn. In our tests it moved some heavy elements' by next to nothing, and Bi's in Bi₂Se₃ by over half."], "caution": "Some of these results are doubtful; see the notes after them.", "values": {"sites": {"Sn1": {"Vzz_1e21_V_per_m2": 2.7, "asymmetry": 0.39}, "Sn2": {"Vzz_1e21_V_per_m2": null}, "As1": {"Vzz_1e21_V_per_m2": 5.21, "asymmetry": 0.31, "Vzz_axis": "at 88° to its shortest bond (to Sn)", "isotope": "75As", "quadrupole_coupling_size_MHz": 39.2, "highest_NQR_line_MHz": 19.9}, "As2": {"Vzz_1e21_V_per_m2": 3.06, "asymmetry": 0.63, "Vzz_axis": "at 79° to its shortest bond (to Sn)", "isotope": "75As", "quadrupole_coupling_size_MHz": 23.0, "highest_NQR_line_MHz": 12.2}, "As3": {"Vzz_1e21_V_per_m2": 3.56, "asymmetry": 0.7, "Vzz_axis": "along a", "isotope": "75As", "quadrupole_coupling_size_MHz": 26.7, "highest_NQR_line_MHz": 14.4}}}, "structure": {"cell": {"a": 7.01, "b": 12.271, "c": 6.992, "beta": 109.63}, "sites": [["Sn", "4i", 0.2435, 0, 0.7473], ["Sn", "8j", 0.2458, 0.1707, 0.2476], ["As", "2a", 0, 0, 0], ["As", "4g", 0, 0.3274, 0], ["As", "4h", 0, 0.1646, 0.5]], "relaxed_in": "r²SCAN+rVV10", "starting_structure": "a calculated one from the Alexandria database"}, "ground_state": {"method": "r²SCAN+rVV10", "program": "dft", "energy_above_hull_meV_per_atom": 93, "magnetic_order": "none"}, "notes_on_the_results": {"notes": ["In 10²¹ V/m², Vzz comes out as +1.09 (asymmetry 0.37) at Sn2. That isn't given as a value, since it changes much with the k-points.", "At As2, a coarser mesh of k-points changes the gradient by 7%.", "By Löwdin's projections, As1's p orbital along the axis of Vzz holds 1.17 electrons, and the two across it 1.22 each on average; As2's p orbital along the axis of Vzz holds 1.18 electrons, and the two across it 1.21 each on average; As3's p orbital along the axis of Vzz holds 1.17 electrons, and the two across it 1.21 each on average. These counts move charge from anions to cations, so they compare only between sites with like neighbours, and to about 0.03 electron. In our tests an imbalance of under 0.2 electron followed the gradient poorly.", "At Sn1, a coarser mesh of k-points may change the gradient by up to a quarter, or by 0.04 × 10²¹ V/m² where it is small."]}, "run_times": {"this_property": ["r²SCAN+rVV10 single point with electric field gradients, 2 runs (11 atoms): 23 s (288 k-points) and 40 s (9×9×9 k-mesh) on 16 vCPUs (Intel Xeon).", "r²SCAN+rVV10 single point (11 atoms, 288 k-points): 27 s on 16 vCPUs (Intel Xeon).", "Together these used 24 vCPU-minutes."]}}